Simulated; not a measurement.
{"material": "amorphous SiO₂/largely crystalline HfO₂ with an oxide layer of 75% P and 25% Nb", "family": "dipole layers between amorphous silica and largely crystalline hafnia", "design": {"dopant": "Nb", "codopant": "P", "share": 75}, "added_cations_1e14_per_cm2": {"Nb": 1.81, "P": 5.44}, "method": "Learned potentials made this structure. NEP89 quenched the two films, and PET-MAD relaxed them, and then, with every mass set to 25 u, melted the middle of the stack at 5000 K, held it at 3200 K for 4.5 ps, cooled it to 1400 K in 9 ps and then to 100 K, and relaxed it. r²SCAN at 500 eV (PAW, Γ point, dipole correction) then relaxed it for up to 12 steps, towards 0.12 eV/Å. Atoms tagged 0 stayed where the potentials put them, and those tagged 2 moved as one body. The undoped stacks' and crystalline oxides' values were calculated beforehand in the DFT code, with the same PAW files. A threshold shift is the vacuum step of a blank, which is the same stack with a layer of HfO₂, less this stack's. Each film's order is measured by the strongest Bragg peak of its outermost 12 cations, which is 1 in a perfect crystal. With only that many atoms, even a glass has a sizeable peak by chance. They are mostly atoms that are held during the melt, so either film can be less ordered nearer the layer. A cell counts only if a chain of bonds to oxygen joins the silica to the hafnia. By our own rule, a bond is within 1.25 times the sum of two covalent radii, or 3.1 Å for Ag, Cd, Hg, Tl, Pb, Bi and Po. This test wasn't applied to the blank's cells, or to those of the check against measurements. In trials with P alone, no chain of bonds joined the silica to the hafnia in 3 of 16 cells. The shift of such a cell is that of two separate faces with the oxide between them, and not of a bonded gate stack.", "check_against_measurements": "This method missed its check: for six elements, differences between mean shifts were 0.32 V off, where 0.25 was allowed and predicting no change gives 0.44. That supports a large change's direction, and not its size. The other quantities are unchecked. No measured shift was compared for Nb. No measured shift was compared for P.", "limits": "There is no silicon channel, gate metal or fixed charge, and the layer was put at the interface by hand. The potentials have no explicit long-range electrostatics. PET-MAD's energies favour large dipoles more than r²SCAN's do, so it probably exaggerates differences between layers. The slab's free faces can set its gap. The melt's height is fixed by an assumed volume for each oxide, which the added thickness mostly repeats.", "zero_of_the_shifts": "The blank only adds HfO₂ to HfO₂, which should shift nothing, yet its vacuum step lies 0.26 ± 0.05 V from that of the stack with no layer, for an unknown cause. So the zero of these shifts is unsure by about that much, and those from the blank were mostly more negative than the measured ones.", "threshold_shift_of_all_cells_V": {"mean": -0.595, "standard_error": 0.086, "cells": 114, "mean_from_the_stack_with_no_layer": -0.318}, "r2SCAN": {"vacuum_step_hafnia_less_silica_eV": -1.411, "slab_gap_eV": 3.208, "highest_filled_state_shares": {"Si": 0.0, "O": 0.95, "Hf": 0.0, "P": 0.04, "Nb": 0.0}, "lowest_empty_state_shares": {"Si": 0.0, "O": 0.3, "Hf": 0.04, "P": 0.01, "Nb": 0.64}, "threshold_shift_V": -0.894, "largest_force_left_eV_per_angstrom": 0.118, "dopants": {"Nb": {"effective_coordination_number": 4.62, "oxygen_bond_angstrom": 1.946, "share_of_its_oxygens_on_Si": 0.0, "share_of_its_oxygens_on_Hf": 0.45}, "P": {"effective_coordination_number": 3.91, "oxygen_bond_angstrom": 1.536, "share_of_its_oxygens_on_Si": 0.26, "share_of_its_oxygens_on_Hf": 0.39}}, "strongest_Bragg_peak_of_the_outermost": {"Hf": 1.0, "Si": 0.61}, "fewest_bonds_to_cut_to_part_the_films": 4, "Si_O_Si_bridges": 45, "oxygens_on_one_Si": 6, "O_O_bonds": 0}, "structure_from_the_learned_potentials": {"cell_angstrom": [10.5, 10.5, 30.0], "elements": "Si O Si Si Si O O Si O O Si O O O O O Si O Si O O O O Si O Si Si O O O O Si O O O Si Si Si O O O Si Si Si Si O Si O O O O O O Si O O Si O O O O O O O O O Si O O Si O O Hf Hf O O O O Hf O Hf O O O O O O O Hf O O O O Hf Hf O O O Hf Hf O O Hf Hf O O O Hf O O O O O O O Hf Hf O Hf O O O O O O O O Hf O Hf O Hf Hf O O Hf O Hf O Hf O Hf Hf O O O O P O P O P Nb O O O O P O O O Nb O O O O O P O P O O", "tags": "0001010000011000011101010110001101000011101101101010110000110100111010112122212111221112112122221221222122112211222122111122111212112112212211111111111111111111111111111111", "positions_angstrom": [[4.517, 4.554, 6.083], [3.075, 4.313, 6.776], [4.161, 9.939, 6.1], [6.055, 7.228, 10.681], [8.043, 7.101, 6.166], [4.124, 0.662, 10.194], [4.951, 3.144, 5.426], [3.866, 0.668, 8.581], [1.1, 3.578, 8.443], [8.564, 9.489, 8.532], [5.426, 1.963, 6.443], [10.064, 0.76, 12.456], [8.067, 0.305, 13.756], [9.339, 2.092, 8.171], [1.422, 2.11, 6.336], [8.844, 5.83, 5.569], [1.598, 0.598, 6.916], [4.573, 7.736, 11.035], [3.29, 0.671, 11.6], [6.914, 8.393, 10.006], [9.036, 8.365, 6.228], [3.919, 1.669, 12.766], [6.899, 2.22, 7.009], [7.703, 5.948, 13.113], [2.257, 0.732, 8.395], [2.684, 5.669, 13.926], [8.406, 8.998, 10.052], [7.51, 6.721, 7.663], [4.508, 1.939, 7.797], [8.569, 0.456, 6.274], [9.653, 7.985, 10.32], [0.313, 7.353, 11.248], [5.689, 4.797, 7.19], [1.101, 5.97, 14.245], [2.621, 10.382, 5.881], [6.006, 6.187, 7.962], [9.541, 4.578, 6.285], [8.461, 1.982, 6.79], [3.089, 6.884, 12.922], [5.856, 6.053, 9.57], [0.1, 7.879, 12.763], [9.264, 9.726, 7.064], [3.044, 2.497, 13.885], [10.421, 7.128, 14.187], [1.624, 3.633, 6.89], [1.807, 1.321, 11.322], [0.769, 1.816, 12.478], [5.227, 0.574, 5.628], [2.891, 4.099, 13.522], [0.638, 4.596, 6.025], [9.531, 3.597, 10.289], [5.017, 7.252, 7.241], [1.829, 7.766, 10.809], [3.153, 8.027, 11.74], [9.304, 4.631, 7.918], [4.519, 5.859, 5.092], [5.155, 7.275, 5.615], [0.322, 10.137, 7.109], [8.508, 4.741, 12.454], [3.175, 9.616, 12.14], [6.736, 7.377, 5.231], [3.538, 2.308, 15.432], [4.384, 8.617, 5.194], [4.37, 9.854, 7.74], [6.968, 6.811, 11.97], [0.165, 5.736, 11.271], [9.855, 4.378, 11.637], [8.979, 3.137, 5.768], [3.525, 0.73, 17.389], [10.008, 3.449, 8.803], [1.596, 1.773, 13.861], [8.784, 6.684, 14.14], [3.647, 2.834, 23.388], [1.914, 6.837, 20.559], [8.891, 1.423, 22.903], [3.65, 1.462, 24.862], [1.9, 3.952, 23.086], [9.242, 0.21, 18.735], [0.149, 2.837, 23.383], [7.215, 2.498, 21.294], [5.409, 1.363, 20.75], [2.004, 4.766, 20.273], [5.396, 1.423, 22.902], [3.645, 6.721, 24.833], [1.107, 1.95, 19.141], [4.483, 5.692, 19.557], [9.011, 2.589, 19.237], [1.902, 9.208, 23.074], [5.46, 7.161, 20.568], [7.207, 8.046, 21.31], [7.148, 4.282, 24.906], [0.108, 7.536, 21.141], [3.644, 4.279, 24.908], [0.151, 8.092, 23.354], [5.396, 5.43, 24.472], [8.896, 3.949, 23.091], [6.366, 2.39, 15.102], [3.654, 9.518, 24.892], [8.901, 0.167, 24.48], [7.381, 3.966, 19.726], [5.396, 3.95, 23.096], [0.15, 4.282, 24.901], [7.151, 8.088, 23.358], [3.735, 3.922, 19.49], [0.147, 6.722, 24.826], [5.393, 6.677, 22.88], [3.635, 2.627, 21.158], [8.722, 6.756, 20.753], [5.405, 9.206, 23.077], [1.9, 6.681, 22.876], [0.166, 3.854, 17.637], [7.783, 4.892, 18.068], [7.145, 1.464, 24.864], [0.152, 9.519, 24.892], [0.15, 1.463, 24.853], [8.991, 1.124, 20.715], [3.652, 8.089, 23.356], [7.145, 6.722, 24.835], [8.042, 6.576, 17.165], [3.648, 7.707, 21.31], [0.242, 5.953, 18.804], [9.83, 5.9, 16.431], [8.892, 6.678, 22.877], [7.154, 9.518, 24.897], [5.556, 2.888, 19.413], [6.848, 5.595, 20.722], [0.152, 0.003, 21.012], [1.899, 5.43, 24.465], [6.139, 5.903, 16.371], [7.145, 2.835, 23.389], [0.172, 2.586, 21.331], [7.471, 9.546, 18.533], [8.898, 5.429, 24.467], [4.008, 5.742, 15.004], [5.396, 8.736, 19.138], [5.403, 0.167, 24.481], [1.904, 1.425, 22.901], [0.215, 3.884, 19.71], [8.9, 9.207, 23.075], [1.903, 0.168, 24.478], [7.08, 0.197, 20.227], [1.753, 1.068, 20.817], [3.555, 9.385, 18.398], [1.851, 5.617, 16.831], [5.87, 10.068, 15.039], [5.567, 7.661, 14.66], [7.903, 7.468, 18.972], [0.031, 9.128, 16.589], [3.612, 0.225, 20.118], [5.49, 6.119, 15.046], [9.923, 0.014, 16.203], [0.491, 5.389, 17.34], [10.11, 1.574, 17.534], [8.806, 2.178, 16.428], [0.283, 3.354, 12.444], [9.374, 8.405, 17.311], [0.227, 8.309, 15.253], [8.485, 0.736, 12.322], [2.435, 7.985, 19.102], [1.377, 1.769, 16.577], [1.34, 9.352, 17.273], [7.334, 1.058, 15.487], [6.859, 8.382, 16.666], [8.33, 10.016, 11.329], [6.366, 5.422, 13.966], [7.876, 1.966, 11.832], [4.349, 8.703, 16.583], [2.876, 1.97, 16.819], [9.181, 4.804, 20.576], [5.636, 8.806, 15.805], [6.887, 0.416, 17.27], [3.192, 3.186, 17.71]]}, "structure_after_r2SCAN": {"cell_angstrom": [10.5, 10.5, 30.0], "elements": "Si O Si Si Si O O Si O O Si O O O O O Si O Si O O O O Si O Si Si O O O O Si O O O Si Si Si O O O Si Si Si Si O Si O O O O O O Si O O Si O O O O O O O O O Si O O Si O O Hf Hf O O O O Hf O Hf O O O O O O O Hf O O O O Hf Hf O O O Hf Hf O O Hf Hf O O O Hf O O O O O O O Hf Hf O Hf O O O O O O O O Hf O Hf O Hf Hf O O Hf O Hf O Hf O Hf Hf O O O O P O P O P Nb O O O O P O O O Nb O O O O O P O P O O", "tags": "0001010000011000011101010110001101000011101101101010110000110100111010112122212111221112112122221221222122112211222122111122111212112112212211111111111111111111111111111111", "positions_angstrom": [[4.517, 4.554, 6.083], [3.075, 4.313, 6.776], [4.161, 9.939, 6.1], [6.112, 7.143, 10.708], [8.043, 7.101, 6.166], [4.147, 0.601, 10.185], [4.951, 3.144, 5.426], [3.866, 0.668, 8.581], [1.1, 3.578, 8.443], [8.564, 9.489, 8.532], [5.426, 1.963, 6.443], [10.084, 0.709, 12.446], [8.122, 0.178, 13.762], [9.339, 2.092, 8.171], [1.422, 2.11, 6.336], [8.844, 5.83, 5.569], [1.598, 0.598, 6.916], [4.635, 7.629, 11.111], [3.33, 0.564, 11.6], [6.966, 8.317, 10.043], [9.036, 8.365, 6.228], [3.952, 1.555, 12.768], [6.899, 2.22, 7.009], [7.741, 5.813, 13.12], [2.257, 0.732, 8.395], [2.706, 5.538, 13.936], [8.443, 8.96, 10.046], [7.51, 6.721, 7.663], [4.508, 1.939, 7.797], [8.569, 0.456, 6.274], [9.716, 7.969, 10.297], [0.342, 7.289, 11.238], [5.689, 4.797, 7.19], [1.106, 5.813, 14.195], [2.621, 10.382, 5.881], [6.006, 6.187, 7.962], [9.541, 4.578, 6.285], [8.461, 1.982, 6.79], [3.11, 6.782, 12.962], [5.876, 6.014, 9.564], [0.082, 7.762, 12.763], [9.264, 9.726, 7.064], [3.076, 2.374, 13.886], [10.435, 6.978, 14.173], [1.624, 3.633, 6.89], [1.842, 1.187, 11.319], [0.812, 1.729, 12.454], [5.227, 0.574, 5.628], [2.934, 3.974, 13.519], [0.638, 4.596, 6.025], [9.507, 3.551, 10.282], [5.017, 7.252, 7.241], [1.876, 7.681, 10.843], [3.201, 7.922, 11.78], [9.304, 4.631, 7.918], [4.519, 5.859, 5.092], [5.155, 7.275, 5.615], [0.322, 10.137, 7.109], [8.594, 4.623, 12.497], [3.231, 9.516, 12.155], [6.736, 7.377, 5.231], [3.574, 2.14, 15.423], [4.384, 8.617, 5.194], [4.37, 9.854, 7.74], [7.043, 6.687, 11.968], [0.181, 5.673, 11.222], [9.908, 4.304, 11.622], [8.979, 3.137, 5.768], [3.596, 0.492, 17.337], [10.008, 3.449, 8.803], [1.612, 1.682, 13.851], [8.788, 6.556, 14.175], [3.682, 2.539, 23.367], [1.953, 6.585, 20.517], [8.925, 1.128, 22.882], [3.684, 1.166, 24.841], [1.934, 3.656, 23.065], [9.298, -0.018, 18.721], [0.183, 2.542, 23.362], [7.259, 2.233, 21.273], [5.461, 1.093, 20.728], [2.059, 4.512, 20.26], [5.43, 1.128, 22.881], [3.679, 6.426, 24.812], [1.139, 1.698, 19.122], [4.551, 5.415, 19.534], [9.055, 2.355, 19.222], [1.937, 8.913, 23.053], [5.503, 6.897, 20.544], [7.238, 7.778, 21.288], [7.182, 3.987, 24.886], [0.151, 7.27, 21.113], [3.678, 3.984, 24.887], [0.185, 7.796, 23.333], [5.43, 5.134, 24.451], [8.93, 3.654, 23.07], [6.392, 2.206, 15.159], [3.688, 9.222, 24.871], [8.935, -0.128, 24.459], [7.422, 3.708, 19.704], [5.43, 3.654, 23.075], [0.184, 3.987, 24.88], [7.185, 7.793, 23.337], [3.793, 3.66, 19.491], [0.181, 6.426, 24.805], [5.428, 6.381, 22.859], [3.682, 2.36, 21.146], [8.76, 6.492, 20.736], [5.439, 8.911, 23.056], [1.934, 6.386, 22.855], [0.226, 3.603, 17.616], [7.819, 4.667, 18.06], [7.179, 1.168, 24.843], [0.186, 9.224, 24.871], [0.184, 1.168, 24.832], [9.041, 0.877, 20.693], [3.686, 7.794, 23.335], [7.179, 6.427, 24.814], [8.094, 6.33, 17.145], [3.686, 7.429, 21.284], [0.323, 5.7, 18.765], [9.869, 5.644, 16.414], [8.926, 6.383, 22.856], [7.189, 9.223, 24.876], [5.603, 2.627, 19.4], [6.907, 5.335, 20.7], [0.201, -0.25, 20.987], [1.934, 5.134, 24.444], [6.19, 5.685, 16.334], [7.179, 2.54, 23.368], [0.213, 2.328, 21.302], [7.523, 9.295, 18.516], [8.932, 5.134, 24.446], [4.045, 5.589, 14.999], [5.438, 8.476, 19.112], [5.437, -0.128, 24.46], [1.938, 1.13, 22.88], [0.269, 3.642, 19.691], [8.934, 8.911, 23.054], [1.937, -0.128, 24.457], [7.125, -0.06, 20.213], [1.792, 0.814, 20.792], [3.606, 9.14, 18.374], [1.884, 5.361, 16.742], [5.942, 9.866, 15.027], [5.638, 7.468, 14.636], [7.957, 7.219, 18.953], [0.062, 8.927, 16.589], [3.661, -0.024, 20.081], [5.532, 5.929, 15.02], [9.948, -0.202, 16.182], [0.543, 5.133, 17.298], [10.162, 1.345, 17.52], [8.856, 1.973, 16.427], [0.387, 3.28, 12.359], [9.412, 8.184, 17.295], [0.296, 8.119, 15.259], [8.51, 0.664, 12.341], [2.496, 7.728, 19.062], [1.435, 1.518, 16.552], [1.353, 9.174, 17.299], [7.367, 0.873, 15.511], [6.909, 8.168, 16.654], [8.36, 9.977, 11.314], [6.385, 5.242, 13.918], [7.878, 1.901, 11.897], [4.402, 8.491, 16.547], [2.927, 1.737, 16.801], [9.232, 4.55, 20.549], [5.698, 8.602, 15.785], [6.939, 0.199, 17.291], [3.226, 2.933, 17.722]]}, "notes_on_the_results": {"note": "This is one small cell. Its step scatters from cell to cell by 0.6 to 1.2 V, depending on the layer, so only the mean of many is a prediction. A state's shares are as the DFT code divides it among the atoms, and another division would give other shares. In 30 of the 114 cells in the mean, cutting 3 bonds or fewer would part the two films. The other 84 have a mean shift of −0.62 ± 0.10 V."}, "run_times": ["melt and quench of 2 cells with the learned potential PET-MAD, 64 runs (172 atoms): 2,128 to 6,033 s each on 4 vCPUs (AMD EPYC, Intel Xeon).", "r²SCAN relaxation, 127 runs (172 atoms): 105 to 955 s each on 16 vCPUs (AMD EPYC, Intel Xeon).", "HSE06 single point, 3 runs (172 atoms): 422 to 523 s each on 16 vCPUs (AMD EPYC, Intel Xeon)."]}